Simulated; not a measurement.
{"formula": "Y2Ni3", "space_group": "Fdd2", "property": "plasma frequency and Fermi velocity", "method": {"name": "r²SCAN", "program": "The DFT code and BoltzTraP2 26.3.1", "known_error": "In our tests on 28 metals, its plasma frequencies missed the measured ones by 13% in the median and were mostly too high, most of all in the magnets Fe and FeSn, at 1.7 and 2.6 times the measured."}, "notes": ["BoltzTraP2 interpolated the bands from 1352 irreducible k-points. The sums over the Fermi surface are at 300 K, without spin–orbit coupling. The plasma frequency is Drude's, unscreened. All electrons are taken to have one mean free path λ, which isn't calculated. Correlations that make electrons heavier are left out."], "structure": {"cell": {"a": 8.835, "b": 15.032, "c": 5.227}, "sites": [["Y", "16b", 0.0794, 0.2018, 0], ["Ni", "8a", 0, 0, 0.2442], ["Ni", "16b", 0.0756, 0.1262, 0.4953]], "relaxed_in": "r²SCAN", "starting_structure": "a calculated one from the Alexandria database"}, "values": {"plasma_frequency_eV": 1.9, "rms_fermi_velocity_1e5_m_per_s": 1.98, "resistivity_times_mean_free_path_1e-16_ohm_m2": 29.3, "lowest_plasma_frequency_eV": 1.62, "highest_plasma_frequency_eV": 2.16, "resistivity_times_mean_free_path_along_best_axis_1e-16_ohm_m2": 24.7, "resistivity_times_mean_free_path_along_worst_axis_1e-16_ohm_m2": 38.3}, "ground_state": {"method": "r²SCAN", "program": "dft", "energy_above_hull_meV_per_atom": 32, "magnetic_order": "none"}, "notes_on_the_results": {"notes": ["The plasma frequency is 2.16 eV along a, 1.87 along b and 1.62 along c, with a root mean square of 1.90. On their own k-mesh, these sums have 0.61 states per eV and atom at the Fermi level.", "The resistivity times λ is 24.7 × 10⁻¹⁶ Ω m² along a, 28.1 along b and 38.3 along c, with a harmonic mean of 29.3.", "The remaining notes are on the crystal's structure and ground state.", "Another structure of this formula, one built by analogy with a form of La₂Ni₃, in space group Cmce, lies 19 meV per atom below the crystal."]}, "run_times": {"this_property": ["r²SCAN single point with band energies, 8 runs (10 atoms, 288 k-points): from 20 s (bands at 80 k-points) to 67 s (bands at 676 k-points) on 16 vCPUs (Intel Xeon), summing to 6.4 min.", "BoltzTraP2, band interpolation and Boltzmann transport, 4 runs (10 atoms): from 3 s (7 bands, 80 irreducible k-points) to 10 s (7 bands, 1,352 irreducible k-points) on 4 vCPUs (AMD EPYC), summing to 21 s.", "Together these used 1.7 vCPU-hours."]}}